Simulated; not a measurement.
{"material": "amorphous Al₆₆Si₃₄ oxide", "family": "silicate glasses and oxynitrides", "design": {"base": "Al", "second": "Si", "second_percent": 34, "third": null, "third_percent": 0, "fourth": null, "fourth_percent": 0, "nitrogen": 0}, "nominal_atomic_percent": {"Al": 24.72, "O": 62.55, "Si": 12.73}, "method": "One cell of this glass, which learned potentials quenched from the melt and DFT then relaxed. One cell's values scatter about the glass's. Springs kept the hot anions from pairing. So fast a quench leaves more disorder than a real glass has, and the composition may really crystallise or unmix. VASP then calculated the cells in r²SCAN+rVV10 at one k-point, without spin. A cell counts as relaxed if no force is over 0.15 eV/Å. A learned potential proposes how the ions follow a strain or a field, and directions in which it slides are pinned. That can leave one cell's modulus a fifth too high. The moduli are Voigt's averages, an upper bound. Neighbours are counted within 1.32 times the cation's usual distance to its three nearest anions, and their means are over the cations. The mean bond length averages each kind of bond's median. The formation energy is from the elements' crystals and molecules, whose runs had their own cutoff and k-meshes, with no correction. The electrons' responses are plain r²SCAN's. The spectrum is of independent electrons on a finer mesh, with the empty bands raised by HSE06's shift. Tauc's line is fitted where α is 30,000 to 200,000 per cm, and no gap is given where it ends well below the cells' lowest transitions. The index is at 633 nm, from ε∞ in a finite field, with that spectrum's dispersion.", "check_against_measurements": {"summary": "Against measurements on dense films and bulk glasses of oxides and oxynitrides, this method's mean error, and its root-mean-square error in a change, were: density 1% low and 5% (45 cases); Young's modulus 18% low and 21% (29 cases); index 1% high and 3% (34 cases); dielectric constant κ 3% low and 37% (76 cases); Tauc gap 13% low and 23% (31 cases, and 1 with no value). Over amorphous materials of all sorts, they were 1% high and 2% for 50 bond lengths, and 1% high and 13% for 53 coordination numbers. No formation energy or thermal conductivity was compared.", "properties": {"density": {"bar": "met", "least_change_taken_as_resolved": "12%"}, "Young's modulus": {"bar": "missed, with an error in a change of 21% (23% among films), against a bar of 11% and 64% for predicting no change", "least_change_taken_as_resolved": "26%"}, "refractive index": {"bar": "missed, with an error in a change of 4.1% among films, against a bar of 3.5% and 19% for predicting no change", "least_change_taken_as_resolved": "7%"}, "dielectric constant κ": {"bar": "missed, with an error in a change of 37% (45% among films), against a bar of 15% and 90% for predicting no change", "least_change_taken_as_resolved": "57%"}, "Tauc gap": {"bar": "missed, with an error in a change of 23%, against a bar of 9% and 39% for predicting no change", "least_change_taken_as_resolved": "26%"}, "mean bond length": {"bar": "missed, with an error in a change of 2.7% among films, against a bar of 2% and 22% for predicting no change", "least_change_taken_as_resolved": "4%"}, "mean coordination number": {"bar": "missed, with an error in a change of 13% (15% among films), against a bar of 10% and 69% for predicting no change", "least_change_taken_as_resolved": "17%"}}}, "atoms_in_the_cell": {"Al": 24, "O": 62, "Si": 13}, "density_g_per_cm3": 2.834, "youngs_modulus_gpa": 119.551, "mean_coordination": 4.324, "mean_bond_length_angstrom": 1.751, "formation_energy_ev_per_atom": -3.084, "static_dielectric_constant": 6.63, "refractive_index": 1.606, "tauc_gap_ev": 5.793, "bulk_modulus_gpa": 84.731, "shear_modulus_gpa": 47.259, "electronic_dielectric_constant": 2.546, "hse06_gap_between_levels_at_gamma_ev": 5.423, "failures": [], "structure_from_the_learned_potential": {"cubic_cell_side_angstrom": 10.572, "positions_angstrom": {"Al": [[7.627, 6.123, 0.195], [1.222, 2.803, 5.737], [8.977, 9.115, 0.218], [4.131, 10.157, 9.278], [5.831, 7.576, 2.566], [0.77, 9.735, 1.281], [9.736, 0.969, 4.577], [1.573, 3.674, 8.435], [6.193, 3.989, 6.81], [1.102, 9.13, 8.84], [3.467, 8.515, 6.476], [7.057, 0.242, 2.404], [5.95, 9.234, 6.95], [1.796, 1.287, 2.807], [4.066, 3.448, 4.559], [3.054, 6.572, 8.459], [10.114, 10.04, 6.759], [9.495, 7.261, 8.644], [1.776, 1.209, 8.584], [5.166, 6.37, 5.552], [6.11, 5.041, 2.841], [7.704, 1.667, 7.181], [4.787, 2.516, 1.677], [10.341, 6.637, 4.331]], "O": [[4.378, 9.67, 7.61], [10.489, 9.735, 10.21], [6.542, 5.819, 6.757], [6.455, 1.574, 1.263], [7.527, 4.177, 3.13], [6.739, 5.789, 9.361], [8.509, 7.583, 10.149], [4.859, 3.802, 2.96], [9.689, 8.86, 1.862], [0.673, 1.034, 1.343], [8.918, 5.125, 0.745], [7.536, 1.195, 8.909], [1.534, 10.097, 2.946], [0.968, 7.749, 3.758], [8.649, 10.55, 3.435], [9.973, 5.097, 3.261], [2.373, 4.077, 5.058], [6.459, 0.237, 6.355], [8.032, 3.488, 7.471], [4.201, 7.742, 2.062], [6.919, 8.168, 7.952], [9.289, 5.754, 7.91], [9.832, 8.639, 7.692], [2.576, 9.377, 5.281], [6.708, 2.507, 5.805], [0.689, 6.014, 5.663], [3.325, 1.832, 2.332], [0.262, 3.444, 1.384], [8.801, 4.932, 5.416], [6.081, 0.754, 3.728], [0.872, 10.533, 7.694], [5.778, 6.422, 3.891], [4.911, 1.096, 9.596], [2.397, 5.146, 7.536], [0.001, 9.888, 5.028], [0.528, 7.329, 9.504], [7.059, 8.89, 2.651], [9.21, 2.578, 4.186], [2.005, 8.61, 0.848], [1.094, 4.82, 9.676], [4.965, 4.539, 5.563], [0.489, 2.219, 9.45], [3.313, 6.637, 5.645], [4.277, 1.837, 5.193], [4.503, 8.805, 10.313], [2.411, 10.392, 9.486], [8.902, 7.685, 4.168], [7.737, 10.3, 0.594], [2.916, 6.605, 10.302], [5.281, 3.327, 8.128], [4.886, 3.428, 0.213], [0.071, 3.698, 6.856], [1.965, 2.287, 7.181], [0.764, 6.069, 1.359], [8.891, 2.026, 0.418], [9.102, 0.867, 6.327], [0.952, 1.724, 4.354], [5.184, 8.183, 5.774], [6.513, 6.265, 1.551], [2.306, 8.046, 7.841], [2.898, 2.688, 9.282], [4.673, 6.782, 8.076]], "Si": [[2.175, 5.53, 5.927], [10.501, 2.183, 0.396], [8.794, 4.079, 4.038], [10.22, 4.914, 1.601], [4.534, 2.678, 9.392], [1.362, 9.187, 4.302], [1.269, 6.205, 10.41], [8.679, 8.892, 3.168], [6.279, 6.68, 8.139], [5.783, 1.27, 5.21], [7.536, 1.251, 10.51], [9.213, 4.493, 6.964], [3.472, 8.034, 0.678]]}}, "structure_relaxed_by_dft": {"cubic_cell_side_angstrom": 10.55, "positions_angstrom": {"Al": [[7.615, 6.109, 0.198], [1.22, 2.792, 5.719], [8.954, 9.099, 0.214], [4.131, 10.138, 9.266], [5.813, 7.567, 2.572], [0.767, 9.713, 1.27], [9.718, 0.968, 4.56], [1.563, 3.666, 8.412], [6.182, 3.982, 6.789], [1.104, 9.111, 8.821], [3.47, 8.493, 6.464], [7.033, 0.244, 2.396], [5.951, 9.216, 6.941], [1.796, 1.277, 2.789], [4.047, 3.453, 4.552], [3.049, 6.553, 8.444], [10.097, 10.014, 6.738], [9.483, 7.243, 8.629], [1.779, 1.206, 8.564], [5.161, 6.357, 5.543], [6.087, 5.032, 2.824], [7.684, 1.657, 7.154], [4.781, 2.512, 1.663], [10.31, 6.626, 4.338]], "O": [[4.38, 9.654, 7.599], [10.465, 9.717, 10.181], [6.539, 5.806, 6.739], [6.435, 1.581, 1.259], [7.5, 4.165, 3.128], [6.725, 5.761, 9.348], [8.496, 7.562, 10.128], [4.835, 3.793, 2.955], [9.669, 8.846, 1.857], [0.661, 1.022, 1.338], [8.906, 5.117, 0.748], [7.511, 1.187, 8.879], [1.538, 10.069, 2.929], [0.967, 7.72, 3.746], [8.629, 10.543, 3.422], [9.947, 5.094, 3.263], [2.354, 4.08, 5.036], [6.446, 0.241, 6.336], [8.011, 3.471, 7.448], [4.181, 7.727, 2.073], [6.912, 8.15, 7.946], [9.263, 5.732, 7.919], [9.814, 8.61, 7.666], [2.584, 9.357, 5.266], [6.687, 2.506, 5.777], [0.676, 6.022, 5.678], [3.323, 1.8, 2.285], [0.268, 3.431, 1.396], [8.783, 4.938, 5.415], [6.048, 0.743, 3.712], [0.873, 10.512, 7.673], [5.764, 6.403, 3.883], [4.906, 1.098, 9.597], [2.397, 5.13, 7.52], [0.002, 9.861, 5.006], [0.534, 7.318, 9.485], [7.042, 8.875, 2.649], [9.211, 2.587, 4.198], [1.992, 8.582, 0.83], [1.093, 4.811, 9.659], [4.941, 4.534, 5.564], [0.487, 2.218, 9.425], [3.309, 6.634, 5.643], [4.246, 1.839, 5.181], [4.504, 8.786, 10.296], [2.412, 10.373, 9.473], [8.874, 7.669, 4.17], [7.713, 10.278, 0.594], [2.922, 6.585, 10.287], [5.274, 3.313, 8.103], [4.885, 3.446, 0.211], [0.079, 3.69, 6.848], [1.973, 2.281, 7.16], [0.776, 6.056, 1.37], [8.865, 2.029, 0.414], [9.085, 0.862, 6.306], [0.958, 1.713, 4.336], [5.188, 8.169, 5.763], [6.5, 6.262, 1.547], [2.311, 8.032, 7.832], [2.892, 2.692, 9.265], [4.667, 6.76, 8.056]], "Si": [[2.165, 5.526, 5.916], [10.476, 2.178, 0.394], [8.769, 4.079, 4.038], [10.207, 4.903, 1.609], [4.526, 2.682, 9.374], [1.368, 9.16, 4.286], [1.271, 6.195, 10.397], [8.66, 8.88, 3.167], [6.274, 6.658, 8.126], [5.755, 1.269, 5.192], [7.509, 1.252, 10.481], [9.196, 4.48, 6.959], [3.465, 8.012, 0.679]]}}, "run_times": ["melt and quench on the learned potential PET-MAD-S 1.6 (with VASP's single points, to correct its pressure), 4 runs (96 to 104 atoms): 2,760 to 6,846 s each on 4 vCPUs (AMD EPYC, Intel Xeon).", "r²SCAN+rVV10 relaxation in VASP, 6 runs (96 to 104 atoms): 166 to 361 s each on 16 vCPUs (AMD EPYC, Intel Xeon).", "r²SCAN response to a field in VASP, 4 runs (96 to 104 atoms): 445 to 1,262 s each on 16 vCPUs (AMD EPYC, Intel Xeon).", "r²SCAN+rVV10 force constants in VASP, 4 runs (96 to 104 atoms): 507 to 585 s each on 16 vCPUs (AMD EPYC).", "r²SCAN+rVV10 elastic constants in VASP, 6 runs (96 to 104 atoms): 587 to 1,052 s each on 16 vCPUs (AMD EPYC, Intel Xeon).", "HSE06 levels in VASP, 4 runs (96 to 104 atoms): 91 to 320 s each on 16 vCPUs (AMD EPYC, Intel Xeon).", "r²SCAN optical spectrum in VASP, 4 runs (96 to 104 atoms): 332 to 677 s each on 16 vCPUs (AMD EPYC).", "melt and quench on the learned potential PET-MAD-S 1.6, 2 runs (96 atoms): 2,805 to 2,963 s each on 4 vCPUs (Intel Xeon)."]}